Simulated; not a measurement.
{"what": "The passage of one W atom through monolayer 1H-MoSe₂ with two Se vacancies, one in each face and as close as they can be.", "series": ["Metals through monolayer 1H-MoSe₂ with two Se vacancies, one in each face and as close as they can be (the metal changes)", "W through openings in monolayer 1H-MoSe₂ (the opening changes)", "W through sheets with two chalcogen vacancies, one in each face and as close as they can be (the sheet changes)"], "method": "Plane-wave PAW DFT in our DFT code, with a smooth cutoff about 450 eV, Gaussian smearing of 0.01 eV, a dipole correction and a search for lower electronic states at each minimum and top. Structures, and every value that names no other method, are from r²SCAN+rVV10 on Γ alone, at its own lattice constant. The values of HSE06+rVV10, rev-vdW-DF2, RPBE are single points at those structures, and not their own minima or saddles. HSE06's rVV10 has our DFT code's own fitted damping. RPBE has no dispersion. Each value under energies includes the change that r²SCAN+rVV10 gave on a Γ-centred 3×3 k-mesh. The periodic cell is neutral, with one guest, and the sheet free-standing, with no substrate, metal film or field. Energies are static, with no zero-point or thermal terms, and with collinear spin and no spin–orbit coupling.", "search": "The learned potential PET-MAD-S 1.6 proposed the structures: it dropped the atom on up to ten spots of each face (or of one, where they're alike) and put it at 16 random places in the sheet, all within 2.5 Å of the defect's middle, and relaxed 12 ways through, of which 1 had its minima relaxed in DFT. The minima and tops given here were then relaxed in r²SCAN+rVV10, with every atom free and the cell fixed, the tops by a climbing elastic band. The atom was also dropped into the widest channel in r²SCAN+rVV10 itself. The path is the lowest over all those hops, which may be joined through copies by symmetry. Hops that looked far lower than the highest weren't climbed. No path was tried on which the atom stays behind in place of one of the sheet's, so a lower route may exist. The landings and the path were chosen on the coarser k-mesh. In choosing the deepest minimum, one more within 0.15 eV of the lowest was also compared on the finer one.", "lab_check": "The barriers are unchecked, as we found no measured one for a metal's passage through a known opening. Against related measurements, mostly on supported sheets or bulk crystals, r²SCAN+rVV10 missed two of our marks. Taking a top under the free atom's energy plus 0.3 eV as passable, it gave 4 of 5 reported outcomes (3 of them inferred with DFT's help), but not the only one that was blocked, Au at bilayer silica. For K on graphene it gave a binding 46% (0.46 eV) stronger, and a height just over 7% lower, than those on graphite, against marks of 25% and 7%. It met our marks on 6 bond lengths in graphene's holes (1.2% off on average; 4 are EXAFS fits of N-doped carbon powders) and on adatoms' sites and magnetism (5 of 6 right, but not Co's site).", "known_errors": "The search can miss a lower path or minimum. A second one, with other random starts and twice the effort, moved 5 of 58 random cases' barriers by over 0.1 eV: one down by 0.4 eV (53%), and four up by 8 to 14%. Another learned potential led DFT to a barrier over 0.1 eV lower in 2 of 27 (by 4 to 5%), and to such a deeper minimum in 1 of 28 (by 7% of its binding). Cells about twice as large moved 10 barriers by 0.05 eV on average (1.5% of their mean, but 45% of the smallest), and their binding energies by up to 7%, though the cases that depend most on the k-mesh weren't among them. In 4 cases VASP, on the same structures, differed by up to 0.02 eV in the barrier (at most 8%) and up to 0.13 eV in the binding energy (29% of that one).", "definitions": "A minimum counts if the guest has pulled none of the sheet's atoms from its place and lies within 3.3 Å of the defect's axis, or else only where no other was found. A landing is the lowest such one that an atom dropped from that side relaxed into, which can lie within the sheet, or at which the proposed paths stopped at over 2.2 Å from the middle on that side, if the way from there has the same top. A barrier is the path's top over that landing, so it leaves out the energy to get away again afterwards. The binding energy is the free atom's and the empty sheet's, less that of the deepest minimum that counts, which needn't lie on the path. A height is over the sheet's middle plane, as that lies about the atom. The solid metal is bcc W.", "empty_sheet": {"cell": "Mo27Se52", "unstrained_lattice_constant_A": 3.304, "faces_are_alike": true, "widest_straight_channel_radius_to_the_nuclei_A": 1.78, "cell_moment_muB": {"r²SCAN+rVV10": 0.0, "HSE06+rVV10": 0.0, "rev-vdW-DF2": 0.0, "RPBE": 0.0}, "highest_filled_and_lowest_empty_level_from_the_upper_vacuum_eV": {"r²SCAN+rVV10": [-5.6, -4.43], "HSE06+rVV10": [-5.84, -4.25]}, "about": "This is the lowest form that was found from starts near the plain cut. One whose atoms have hopped to other sites could be lower.", "largest_move_as_the_opening_relaxed_A": 0.28}, "free_atom_moment_muB": {"r²SCAN+rVV10": 6.0, "HSE06+rVV10": 6.0, "rev-vdW-DF2": 6.0, "RPBE": 6.0}, "outcome": "In r²SCAN+rVV10 the opening holds the atom 3.9 eV more tightly than the perfect sheet does, so getting away costs more than passing.", "energies": {"barrier_from_above_eV": {"r²SCAN+rVV10": 2.35, "HSE06+rVV10": 2.28, "rev-vdW-DF2": 2.28, "RPBE": 2.49}, "binding_energy_eV": {"r²SCAN+rVV10": 5.49, "HSE06+rVV10": 5.78, "rev-vdW-DF2": 6.05, "RPBE": 4.79}, "top_over_the_free_atom_eV": {"r²SCAN+rVV10": -3.14, "HSE06+rVV10": -3.5, "rev-vdW-DF2": -3.78, "RPBE": -2.3}, "deepest_minimum_over_the_solid_metal_eV": {"r²SCAN+rVV10": 2.87}, "top_over_the_solid_metal_eV": {"r²SCAN+rVV10": 5.22}, "deepest_minimum_over_an_adatom_on_the_perfect_sheet_eV": {"r²SCAN+rVV10": -3.91, "HSE06+rVV10": -4.21, "rev-vdW-DF2": -4.31, "RPBE": -3.81}, "top_over_an_adatom_on_the_perfect_sheet_eV": {"r²SCAN+rVV10": -1.55, "HSE06+rVV10": -1.94, "rev-vdW-DF2": -2.04, "RPBE": -1.32}}, "agreement": {"barrier_from_above": "The 4 functionals span 0.21 eV (9% of r²SCAN+rVV10's value), and agree on the sign.", "binding_energy": "The 4 functionals span 1.26 eV (23% of r²SCAN+rVV10's value), and agree on the sign.", "top_over_the_free_atom": "The 4 functionals span 1.48 eV (47% of r²SCAN+rVV10's value), and agree on the sign."}, "rates": {"about": "log₁₀ of the passages a second of an atom at the upper landing, by Arrhenius's law with an assumed, and not calculated, attempt frequency of 10¹³ per second. It leaves out getting away on the far side, and the atom's leaving by easier ways.", "at_100_C": {"r²SCAN+rVV10": -18.7, "HSE06+rVV10": -17.8, "rev-vdW-DF2": -17.8, "RPBE": -20.6, "spread_in_decades": 2.8}, "at_400_C": {"r²SCAN+rVV10": -4.6, "HSE06+rVV10": -4.1, "rev-vdW-DF2": -4.1, "RPBE": -5.6, "spread_in_decades": 1.6}}, "landing_from_above": {"height_A": 1.45, "nearest_neighbours_A": {"Mo": [2.39, 2.41, 2.53], "Se": [2.77, 2.83]}, "guest_hirshfeld_moment_muB": 0.0, "guest_bader_charge_e": 0.26, "sheet_bonds_opened": ["Mo–Mo from 2.82 to 3.66 Å"], "largest_move_of_a_sheet_atom_A": 0.43, "cell_moment_muB": {"r²SCAN+rVV10": 0.0, "HSE06+rVV10": 0.0, "rev-vdW-DF2": 0.0, "RPBE": 0.0}, "highest_filled_and_lowest_empty_level_from_the_upper_vacuum_eV": {"r²SCAN+rVV10": [-4.96, -4.25], "HSE06+rVV10": [-5.21, -4.1]}}, "top_of_the_path": {"height_A": -0.0, "nearest_neighbours_A": {"Mo": [2.25, 2.31, 2.36]}, "guest_hirshfeld_moment_muB": 0.0, "guest_bader_charge_e": 0.17, "sheet_bonds_opened": ["Mo–Mo from 2.82 to 3.72 Å", "Mo–Mo from 2.82 to 4.01 Å", "Mo–Mo from 2.82 to 4.19 Å"], "largest_move_of_a_sheet_atom_A": 0.86, "cell_moment_muB": {"r²SCAN+rVV10": 0.0, "HSE06+rVV10": 0.0, "rev-vdW-DF2": 0.0, "RPBE": 0.0}, "highest_filled_and_lowest_empty_level_from_the_upper_vacuum_eV": {"r²SCAN+rVV10": [-5.17, -4.76], "HSE06+rVV10": [-5.44, -4.7]}, "energy_of_bending_the_sheet_alone_eV": 3.34}, "path": {"about": "From above to below, in r²SCAN+rVV10, without the finer mesh. Energies count from the landing from above, and the images' include the smearing's entropy.", "steps": [{"minimum_eV": 0.0, "height_A": 1.45, "nearest_neighbours_A": {"Mo": [2.39, 2.41, 2.53], "Se": [2.77, 2.83]}}, {"hop": "climbed", "top_eV": 0.08, "images_height_A": [1.45, 1.46, 1.47, 1.49, 1.49], "images_eV": [0.0, 0.01, 0.03, 0.08, 0.08], "images_cell_moment_muB": [0, 0, 0, 0, 0]}, {"minimum_eV": 0.08, "height_A": 1.49, "nearest_neighbours_A": {"Mo": [2.41, 2.41, 2.45]}}, {"hop": "climbed", "top_eV": 2.29, "images_height_A": [1.49, 1.34, 0.53, -0.0, -0.93, -1.49], "images_eV": [0.08, 0.11, 2.01, 2.29, 1.44, 0.08], "images_cell_moment_muB": [0, 0, 0, 0, 0, 0]}, {"minimum_eV": 0.08, "height_A": -1.49, "nearest_neighbours_A": {"Mo": [2.41, 2.41, 2.45]}}, {"hop": "a copy of another by symmetry", "top_eV": 0.08, "images_height_A": [-1.49, -1.49, -1.47, -1.46, -1.45], "images_eV": [0.08, 0.08, 0.03, 0.01, 0.0], "images_cell_moment_muB": [0, 0, 0, 0, 0]}, {"minimum_eV": 0.0, "height_A": -1.45, "nearest_neighbours_A": {"Mo": [2.39, 2.41, 2.53], "Se": [2.77, 2.83]}}], "crosses_this_far_from_the_axis_A": 0.3}, "structures": {"about": "Cartesian positions in Å, from r²SCAN+rVV10, of the guest and of 24 of the sheet's atoms about its way.", "cell": [[14.866, 8.583, 0.0], [-14.866, 8.583, 0.0], [0.0, 0.0, 17.0]], "empty": ["Mo 3.24 -1.87 0.00", "Mo 1.41 0.81 0.00", "Se 3.15 0.02 1.65", "Se 3.15 0.02 -1.65", "Mo 4.89 0.96 0.00", "Mo -1.41 0.81 0.00", "Mo -3.28 3.76 0.00", "Se -1.59 2.72 1.65", "Se -1.59 2.72 -1.65", "Mo 0.00 3.74 0.00", "Se 1.59 2.72 1.65", "Se 1.59 2.72 -1.65", "Mo 3.28 3.76 0.00", "Mo -1.62 -4.72 0.00", "Mo -3.24 -1.87 0.00", "Se -1.56 -2.74 1.65", "Se -1.56 -2.74 -1.65", "Mo 1.62 -4.72 0.00", "Mo 0.00 -1.63 0.00", "Se 1.56 -2.74 1.65", "Se 1.56 -2.74 -1.65", "Mo -4.89 0.96 0.00", "Se -3.15 0.02 1.65", "Se -3.15 0.02 -1.65"], "landing_from_above": ["W -0.43 -0.23 1.46", "Mo 3.28 -1.98 0.01", "Mo 1.45 0.86 0.15", "Se 3.19 -0.06 1.72", "Se 3.12 -0.03 -1.58", "Mo 4.87 0.92 0.03", "Mo -1.62 1.19 -0.05", "Mo -3.31 3.86 -0.05", "Se -1.69 2.94 1.68", "Se -1.62 2.99 -1.81", "Mo -0.07 3.84 0.01", "Se 1.54 2.81 1.72", "Se 1.53 2.74 -1.60", "Mo 3.23 3.77 0.03", "Mo -1.61 -4.75 0.00", "Mo -3.24 -1.89 0.03", "Se -1.55 -2.81 1.69", "Se -1.60 -2.82 -1.66", "Mo 1.69 -4.79 -0.05", "Mo 0.17 -2.01 -0.05", "Se 1.69 -2.93 1.67", "Se 1.75 -2.89 -1.79", "Mo -4.90 0.98 0.00", "Se -3.17 0.05 1.68", "Se -3.21 0.01 -1.64"], "top_of_the_path": ["W -0.09 -0.24 0.00", "Mo 3.24 -1.91 0.00", "Mo 1.83 1.14 0.00", "Se 3.26 0.00 1.69", "Se 3.26 0.00 -1.69", "Mo 4.95 0.93 0.00", "Mo -1.90 1.20 0.00", "Mo -3.32 3.92 0.00", "Se -1.66 2.97 1.72", "Se -1.66 2.97 -1.72", "Mo -0.01 3.84 0.00", "Se 1.62 2.93 1.72", "Se 1.62 2.92 -1.72", "Mo 3.29 3.87 0.00", "Mo -1.75 -4.82 0.00", "Mo -3.25 -1.86 0.00", "Se -1.68 -2.94 1.70", "Se -1.68 -2.94 -1.70", "Mo 1.78 -4.84 0.00", "Mo 0.12 -2.48 0.00", "Se 1.77 -2.99 1.77", "Se 1.77 -2.99 -1.77", "Mo -4.96 0.94 0.00", "Se -3.30 0.01 1.70", "Se -3.30 0.01 -1.70"]}, "run_times": ["relaxation with r²SCAN+rVV10 in our DFT code (3 atoms): 7 s on 8 vCPUs (AMD EPYC).", "starting structures, relaxed by the learned potential PET-MAD-S 1.6 (79 atoms): 41 s on 4 vCPUs (AMD EPYC).", "r²SCAN+rVV10 relaxations in our DFT code, with searches for lower electronic states, 19 runs (79 to 80 atoms): 153 to 1,384 s each on 16 vCPUs (AMD EPYC, Intel Xeon).", "a search for resting places and paths, by the learned potential PET-MAD-S 1.6 (80 atoms): 1,768 s on 8 vCPUs (AMD EPYC).", "r²SCAN+rVV10 climbing elastic band in our DFT code, with a search for lower electronic states at its top, 2 runs (80 atoms): 441 to 1,249 s each on 16 vCPUs (AMD EPYC).", "single points in our DFT code, with searches for lower electronic states, by r²SCAN+rVV10, rev-vdW-DF2, RPBE, 5 runs (1 to 80 atoms): 36 to 1,357 s each on 16 vCPUs (AMD EPYC, Intel Xeon, Intel Xeon 6975P-C).", "HSE06+rVV10 single point in our DFT code, started from r²SCAN+rVV10's, with searches for lower electronic states, 4 runs (1 to 80 atoms): 16 to 77 s each on one H200.", "single points in our DFT code, with searches for lower electronic states, by r²SCAN+rVV10 (79 atoms): 720 s on 16 vCPUs (Intel Xeon).", "r²SCAN+rVV10 relaxation of the solid metal in our DFT code (1 atoms): 9 s on 8 vCPUs (AMD EPYC)."]}